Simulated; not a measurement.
{"formula": "AuAsO2", "space_group": "C2", "property": "electric field gradients and quadrupole couplings", "method": {"name": "r²SCAN+rVV10", "program": "dft", "known_error": "These runs use's own PAW data, which differ from the ground state's."}, "notes": ["The gradients are for atoms at rest. Vzz is the tensor's principal value of largest size. A coupling is the size of eQVzz/h, for the isotope's tabulated quadrupole moment Q (Stone, IAEA, INDC(NDS)-0833, 2021). A site's number counts its element's sites in the structure's order.", "Spin–orbit coupling is left out, which can move the gradients at and beside Au. In our tests it moved some heavy elements' by next to nothing, and Bi's in Bi₂Se₃ by over half.", "The remaining notes are on the crystal's structure and ground state.", "In our tests on compounds of Rh, Ir, Pd, Pt or Au with oxygen or a halogen, the gap in r²SCAN+rVV10 was typically 30 to 50% narrower than HSE06's, which may itself be too wide.", "With spin–orbit coupling a gap in r²SCAN+rVV10 is usually too narrow, so it needn't be nearer the real one than the gap without."], "structure": {"cell": {"a": 9.937, "b": 4.522, "c": 6.137, "beta": 93.74}, "sites": [["Au", "4c", 0.0062, 0, 0.2652], ["As", "4c", 0.2043, 0.1966, 0.8267], ["O", "4c", 0.1754, 0.4722, 0.0259], ["O", "4c", 0.1978, 0.8565, 0.3525]], "relaxed_in": "r²SCAN+rVV10", "starting_structure": "a calculated one from the Alexandria database"}, "values": {"sites": {"Au": {"Vzz_1e21_V_per_m2": -41.3, "asymmetry": 0.23, "Vzz_axis": "towards a neighbouring O", "isotope": "197Au", "quadrupole_coupling_size_MHz": 546, "highest_NQR_line_MHz": 276}, "As": {"Vzz_1e21_V_per_m2": -25.0, "asymmetry": 0.38, "isotope": "75As", "quadrupole_coupling_size_MHz": 188, "highest_NQR_line_MHz": 96.3}, "O1": {"Vzz_1e21_V_per_m2": 12.8, "asymmetry": 0.62, "isotope": "17O", "quadrupole_coupling_size_MHz": 7.91, "highest_NQR_line_MHz": 2.23}, "O2": {"Vzz_1e21_V_per_m2": 12.7, "asymmetry": 0.58, "isotope": "17O", "quadrupole_coupling_size_MHz": 7.84, "highest_NQR_line_MHz": 2.22}}}, "ground_state": {"method": "r²SCAN+rVV10", "program": "dft", "energy_above_hull_meV_per_atom": 155, "magnetic_order": "none"}, "notes_on_the_results": {"notes": ["By Löwdin's projections in the DFT code, Au's d orbitals hold 9.62 electrons, and dxy + dx²−y² − (dxz + dyz)/2 − dz² is +0.29, with z along the axis of Vzz. These counts move charge from anions to cations, so they compare only between sites with like neighbours, and to about 0.03 electron. A positive imbalance makes Vzz more positive, but uneven p orbitals, which aren't counted, often outweigh it.", "The gradient at Au is less sure than the known error says. Those of linear gold(I) were 11 to 38% too small, and those of square-planar gold(III) up to 1.9 mm/s off, most of all where the measured one is near zero."]}, "run_times": {"this_property": ["r²SCAN+rVV10 single point with electric field gradients (8 atoms, 288 k-points): 17 s on 4 vCPUs (Intel Xeon).", "r²SCAN+rVV10 single point (8 atoms, 288 k-points): 41 s on 4 vCPUs (AMD EPYC).", "Together these used 3.9 vCPU-minutes."]}}